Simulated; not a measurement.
{"formula": "Dy3CoGaS7", "space_group": "P6_3", "property": "electric field gradients and quadrupole couplings", "method": {"name": "r²SCAN", "program": "our DFT code", "known_error": "In our tests on 74 crystals, none a known magnet or with a U, 83 quadrupole couplings lay typically 10% from the measured ones, but small ones can be far off, and in four salts with nearly degenerate d orbitals Fe's Mössbauer splittings were mostly 1.6 to 3 times too large."}, "notes": ["The gradients are for atoms at rest. Vzz is the tensor's principal value of largest size. A coupling is the size of eQVzz/h, for the isotope's tabulated quadrupole moment Q (Stone, IAEA, INDC(NDS)-0833, 2021). A site's number counts its element's sites in the structure's order.", "Any hyperfine field from the 4f moments of Dy is left out.", "The remaining notes are on the crystal's structure and ground state.", "Dy is calculated as trivalent, with its 4f electrons held in the core, so their moment and levels are left out. Its PAW file is pslibrary's, regenerated with an added f projector that was set by agreement with VASP.", "r²SCAN can choose the wrong magnetic order, or give one to a crystal that really has none."], "caution": "The crystal's structure or ground state is in some doubt; see the notes after the results.", "values": {"sites": {"Dy": {"Vzz_1e21_V_per_m2": null}, "Co": {"Vzz_1e21_V_per_m2": -9.86, "asymmetry": 0.3, "isotope": "59Co", "quadrupole_coupling_size_MHz": 100, "highest_NQR_line_MHz": 21.3}, "Ga": {"Vzz_1e21_V_per_m2": -0.36, "asymmetry": 0.21, "Vzz_axis": "towards a neighbouring S", "isotope": "69Ga", "quadrupole_coupling_size_MHz": 1.49, "highest_NQR_line_MHz": 0.752}, "S1": {"Vzz_1e21_V_per_m2": 8.11, "asymmetry": 0.01, "isotope": "33S", "quadrupole_coupling_size_MHz": 13.6, "highest_NQR_line_MHz": 6.8}, "S2": {"Vzz_1e21_V_per_m2": 5.97, "asymmetry": 0.14, "isotope": "33S", "quadrupole_coupling_size_MHz": 10.0, "highest_NQR_line_MHz": 5.03}, "S3": {"Vzz_1e21_V_per_m2": -3.72, "asymmetry": 0.36, "isotope": "33S", "quadrupole_coupling_size_MHz": 6.24, "highest_NQR_line_MHz": 3.19}}}, "structure": {"cell": {"a": 9.579, "c": 6.138}, "sites": [["Dy", "6c", 0.1559, 0.377, 0], ["Co", "2a", 0, 0, 0.173], ["Ga", "2b", "1/3", "2/3", 0.5735], ["S", "2b", "1/3", "2/3", 0.2082], ["S", "6c", 0.0881, 0.5674, 0.7312], ["S", "6c", 0.1028, 0.2358, 0.4081]], "relaxed_in": "r²SCAN", "starting_structure": "a calculated one from the Materials Project"}, "ground_state": {"method": "r²SCAN", "program": "our DFT code", "energy_above_hull_meV_per_atom": 26, "magnetic_order_without_4f_moments": "antiferromagnetic", "kind_of_order_is_decided_in_this_method": false}, "notes_on_the_results": {"notes": ["In 10²¹ V/m², Vzz comes out as −11.8 (asymmetry 0.20) at Dy. That isn't given as a value, since the 4f electrons are frozen as a round shell, which leaves out their own gradient.", "By Löwdin's projections, Ga's p orbital along the axis of Vzz holds 0.60 electrons, and the two across it 0.58 each on average. These counts move charge from anions to cations, so they compare only between sites with like neighbours, and to about 0.03 electron. In our tests an imbalance of under 0.2 electron followed the gradient poorly.", "The gradients are those of the magnetic state, whose order, uneven filling of the orbitals or slight distortion can give a site a gradient or an asymmetry that the structure's symmetry forbids. Where it makes a site's atoms differ, the largest is given. Vzz runs from −3.72 to +2.50 at S3. An NQR line leaves out the hyperfine field of that order, which would split it.", "The remaining notes are on the crystal's structure and ground state.", "In its magnetic order, a distortion shifts atoms by up to 0.02 Å, which is averaged out in the structure that is given.", "Without a U, the gap in r²SCAN of a compound with moments on an open d shell can be several times too narrow."]}, "run_times": {"this_property": ["Our DFT code, r²SCAN single point with electric field gradients, with its SCF unconverged (48 atoms, 40 k-points, spin-polarised): 25 min on 16 vCPUs (AMD EPYC).", "Our DFT code, r²SCAN single point with electric field gradients (48 atoms, 40 k-points, spin-polarised): 6.9 min on 16 vCPUs (AMD EPYC).", "Our DFT code, r²SCAN single point (48 atoms, 40 k-points, spin-polarised): 6.2 min on 16 vCPUs (AMD EPYC).", "Together these used 10 vCPU-hours."]}}